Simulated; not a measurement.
{"series": "Loss of iBu from M(iBu)(OMe)3 as a radical, in the gas", "what_changes": "the central atom, M", "about": "These values are gathered from the members' own records, and the series may have further members that aren't given here. A pair of members is compared in the methods that have both. The methods disagree on it if two put it in opposite orders, each by more than any stated margin, and it's otherwise too close to tell if one is within that margin. Signs are counted likewise. A percentage is null where the mean size is within the margin. Agreement between methods doesn't show that they're right.", "quantities": [{"quantity": "the reaction's enthalpy at 298 K, in kJ/mol", "methods_and_checks": [{"for": ["Ti(iBu)(OMe)3", "Zr(iBu)(OMe)3", "Hf(iBu)(OMe)3"], "about": "Single points, in Gaussian bases, on PBE0-D3(BJ) structures, with shared vibrational and spin–orbit terms. CCSD(T) is in a triple-zeta basis, with MP2's correction to quadruple zeta. A member may never have been made. The check that follows covers only the members that are marked as within it. On 30 measured transition metals' bond enthalpies (nearly all to F, Cl or methyl, and none of them to Zr or Hf), ωB97M-V is off by a mean of 18 kJ/mol (4.8%), and passes the marks that were set beforehand."}, {"for": ["Si(iBu)(OMe)3"], "about": "Single points, in Gaussian bases, on PBE0-D3(BJ) structures, with shared vibrational and spin–orbit terms. CCSD(T) is in a triple-zeta basis, with MP2's correction to quadruple zeta. A member may never have been made. The check that follows covers only the members that are marked as within it. On 36 measured main-group bond enthalpies (nearly all to H, halogens or alkyls, and none of them to Ga or In), ωB97M-V is off by a mean of 10 kJ/mol (3.1%), and passes the marks that were set beforehand."}], "members": [{"member": "Ti(iBu)(OMe)3", "note": "It's within the check.", "ωB97M-V": 218.0, "PBE0-D3(BJ)": 217.4, "r²SCAN-D4": 225.5, "ωB97M(2)": 230.8, "CCSD(T)": 236.9}, {"member": "Zr(iBu)(OMe)3", "ωB97M-V": 284.5, "PBE0-D3(BJ)": 271.1, "r²SCAN-D4": 257.6, "ωB97M(2)": 282.5, "CCSD(T)": 283.9}, {"member": "Hf(iBu)(OMe)3", "ωB97M-V": 310.3, "PBE0-D3(BJ)": 292.8, "r²SCAN-D4": 279.4, "ωB97M(2)": 309.0, "CCSD(T)": 305.7}, {"member": "Si(iBu)(OMe)3", "note": "It's within the check.", "ωB97M-V": 402.9, "PBE0-D3(BJ)": 376.2, "r²SCAN-D4": 357.4, "ωB97M(2)": 398.6, "CCSD(T)": 394.5}], "agreement": {"margin": 4.0, "all methods": {"on_each_member's_sign": {"agree": 4, "disagree": 0}, "on_each_pair's_order": {"agree": 6, "disagree": 0}}, "PBE0-D3(BJ) against ωB97M-V": {"on_each_member's_sign": {"agree": 4, "disagree": 0}, "on_each_pair's_order": {"agree": 6, "disagree": 0}, "mean_difference": -14.5, "mean_absolute_difference_as_percent_of_the_mean_size": 4.8, "mean_absolute_difference_in_changes_between_members_as_percent_of_their_mean_size": 14.2}, "r²SCAN-D4 against ωB97M-V": {"on_each_member's_sign": {"agree": 4, "disagree": 0}, "on_each_pair's_order": {"agree": 6, "disagree": 0}, "mean_difference": -24.0, "mean_absolute_difference_as_percent_of_the_mean_size": 9.1, "mean_absolute_difference_in_changes_between_members_as_percent_of_their_mean_size": 28.1}, "ωB97M(2) against ωB97M-V": {"on_each_member's_sign": {"agree": 4, "disagree": 0}, "on_each_pair's_order": {"agree": 6, "disagree": 0}, "mean_difference": 1.3, "mean_absolute_difference_as_percent_of_the_mean_size": 1.7, "mean_absolute_difference_in_changes_between_members_as_percent_of_their_mean_size": 9.0}, "CCSD(T) against ωB97M-V": {"on_each_member's_sign": {"agree": 4, "disagree": 0}, "on_each_pair's_order": {"agree": 6, "disagree": 0}, "mean_difference": 1.32, "mean_absolute_difference_as_percent_of_the_mean_size": 2.7, "mean_absolute_difference_in_changes_between_members_as_percent_of_their_mean_size": 14.8}}}, {"quantity": "the length of the bond that breaks, in Å", "methods_and_checks": ["Relaxed in PBE0-D3(BJ), in the DFT code. On 33 measured gas-phase bond lengths, PBE0-D3(BJ) is off by a mean of 0.009 Å (0.5%), and passes the marks that were set beforehand."], "members": [{"member": "Ti(iBu)(OMe)3", "PBE0-D3(BJ)": 2.091}, {"member": "Zr(iBu)(OMe)3", "PBE0-D3(BJ)": 2.254}, {"member": "Hf(iBu)(OMe)3", "PBE0-D3(BJ)": 2.235}, {"member": "Si(iBu)(OMe)3", "PBE0-D3(BJ)": 1.857}]}]}